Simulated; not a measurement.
{"material": "4 layers of MoS₂, stacked as AbA BcB AbA BcB, in a vertical field", "series": ["4 layers of MoS₂, stacked as AbA BcB AbA BcB: the vertical field changes"], "method": "Plane-wave PAW DFT in VASP, for free-standing layers, in r²SCAN+rVV10, rev-vdW-DF2 and LDA at 380 eV and 12×12 k-points. Each method's structures were relaxed with no field or carriers, and their atoms are held, so only the electrons respond. A uniform field is applied across the layers, with a dipole correction. The stated field is the one in the vacuum, which is D/ε₀, and is positive upward. HSE06 gives single points on the r²SCAN+rVV10 structures, at 350 eV and 6×6 k-points. Levels are generalised Kohn–Sham ones, on the mesh and the lines of symmetry, or for HSE06 on its mesh and at the main method's edges and valleys. There is no spin or spin–orbit coupling. Each layer's type of structure is assumed, and it may never have been made in that form. The FFT grids are set by hand, so that compared runs share them, and VASP warns wherever one is under its accurate size.", "definitions": "A stacking's letters are its planes' sites from the bottom, with capitals for the anions and a space between layers. The potential's step is the electrostatic potential in the vacuum above less that below, and so is positive where the dipole points up. Here the applied field's own drop is taken out, so the step has the layers' own dipole and the induced one. The screened thickness is the step's slope against the field, which for a uniform slab is its thickness times 1 − 1/ε. A gap is null where it wasn't calculated, or where the vacuum's own levels come near the conduction edge. Each list runs over the stated points.", "known_errors": ["The response to a field wasn't checked against measurements. With no field, r²SCAN+rVV10's steps are 10% off measured ones in bilayers and 20% in thicker stacks, for BN and dichalcogenides. It puts MoS₂'s above those of WS₂, MoSe₂ and WSe₂, where the one study of all four puts it lowest.", "With the atoms held, the lattice's own response is missing.", "Band edges and gaps weren't checked against measurements. These methods' gaps, HSE06's included, are usually under a free layer's quasiparticle gap."], "fields_V_per_nm": [-2, -1, -0.4, 0, 0.4, 1, 2], "stack": {"potential's_step_mV": {"r²SCAN+rVV10": [-4167.5, -2111.2, -876.9, -54.4, 768.2, 2001.7, 4058.4], "rev-vdW-DF2": [-4252.2, -2157.3, -900.8, -62.9, 774.8, 2031.4, 4122.9], "LDA": [-4252.5, -2168.4, -918.3, -84.9, 748.6, 1998.5, 4082.7], "HSE06": [-4109.8, null, null, -49.6, null, null, 4010.8]}, "screened_thickness_A": {"r²SCAN+rVV10": 20.56, "rev-vdW-DF2": 20.94, "LDA": 20.84, "HSE06": 20.3}, "gap_eV": {"r²SCAN+rVV10": [0.755, 0.985, 1.093, 1.121, 1.06, 0.941, 0.704], "rev-vdW-DF2": [0.804, 0.931, 0.978, 0.991, 0.984, 0.936, 0.749], "LDA": [0.726, 0.817, 0.85, 0.859, 0.856, 0.826, 0.719], "HSE06": [1.127, null, null, 1.532, null, null, 1.081]}}, "r²SCAN+rVV10_structure_of_the_stack": {"cell_A": [[2.7463, -1.5856, 0.0], [2.7463, 1.5856, 0.0], [0.0, 0.0, 37.0]], "fractional_positions": {"S": "0.0000 0.0000 0.2059; 0.0000 0.0000 0.2901; 0.3333 0.3333 0.3739; 0.3333 0.3333 0.4582; 0.0000 0.0000 0.5418; 0.0000 0.0000 0.6260; 0.3333 0.3333 0.7099; 0.3333 0.3333 0.7942", "Mo": "0.3333 0.3333 0.2480; 0.6667 0.6667 0.4161; 0.3333 0.3333 0.5839; 0.6667 0.6667 0.7520"}}, "run_times": ["r²SCAN+rVV10 relaxation in VASP, 2 runs (3 atoms): 91 to 117 s each on 8 vCPUs (AMD EPYC).", "r²SCAN+rVV10 relaxation in VASP (12 atoms): 429 s on 16 vCPUs (AMD EPYC).", "r²SCAN+rVV10 single point and bands in a field in VASP, 6 runs (12 atoms): 215 to 1,513 s each on 32 vCPUs (AMD EPYC).", "r²SCAN+rVV10 single point and bands in VASP (12 atoms): 238 s on 32 vCPUs (Intel Xeon).", "rev-vdW-DF2 relaxation in VASP, 2 runs (3 to 12 atoms): 71 to 430 s each on 8 vCPUs (AMD EPYC).", "rev-vdW-DF2 single point and bands in a field in VASP, 6 runs (12 atoms): 162 to 927 s each on 16 vCPUs (AMD EPYC, Intel Xeon).", "rev-vdW-DF2 single point and bands in VASP (12 atoms): 156 s on 16 vCPUs (Intel Xeon).", "LDA relaxation in VASP, 2 runs (3 to 12 atoms): 29 to 405 s each on 8 vCPUs (AMD EPYC).", "LDA single point and bands in a field in VASP, 6 runs (12 atoms): 184 to 2,870 s each on 16 vCPUs (AMD EPYC).", "LDA single point and bands in VASP (12 atoms): 190 s on 16 vCPUs (AMD EPYC).", "HSE06-D3(BJ) single point in VASP, 3 runs (12 atoms): 1,870 to 2,875 s each on 32 vCPUs (AMD EPYC, Intel Xeon)."]}